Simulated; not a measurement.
{"formula": "Cs4KAg3F12", "space_group": "I4/mmm", "property": "band gap", "method": {"name": "HSE06, without phonons or spin–orbit coupling", "program": "dft", "known_error": "We have no test on such magnets, and in our tests on 44 magnetic insulators of 3d metals HSE06 missed the measured gap by 0.7 eV on average."}, "notes": ["The remaining notes are on the crystal's structure and ground state.", "r²SCAN can choose the wrong magnetic order, or give one to a crystal that really has none."], "caution": "The crystal's structure or ground state is in some doubt; see the notes after the results.", "values": {"band_gap_eV": 1.66, "gap_type": null, "least_direct_gap_eV": null}, "structure": {"cell": {"a": 9.127, "c": 8.903}, "sites": [["Cs", "8f", 0.25, 0.25, 0.25], ["K", "2a", 0, 0, 0], ["Ag", "2b", 0, 0, 0.5], ["Ag", "4c", 0, 0.5, 0], ["F", "4d", 0, 0.5, 0.25], ["F", "4e", 0, 0, 0.2706], ["F", "8i", 0.2772, 0, 0], ["F", "8j", 0.266, 0.5, 0]], "relaxed_in": "r²SCAN", "starting_structure": "a calculated one from the Alexandria database"}, "ground_state": {"method": "r²SCAN", "program": "dft", "energy_above_hull_meV_per_atom": 4, "band_gap_eV": 0.49, "magnetic_order": "antiferromagnetic", "kind_of_order_is_decided_in_this_method": false}, "notes_on_the_results": {"notes": ["Whether the gap is direct is left open, since the calculated cell, of 40 atoms, is nearly 8 copies of a smaller one, whose bands it folds together.", "The remaining notes are on the crystal's structure and ground state.", "The crystal's relaxation began in space group Im-3m with 20 atoms in the primitive cell, and didn't keep that symmetry.", "The magnetic order is undecided, since the states that were compared may fill their orbitals differently.", "Against the structure on which the magnetic orders were first compared, the lowest one's relaxation strains the crystal by up to 1.3% and shifts atoms by up to 0.14 Å."]}, "run_times": {"this_property": ["HSE06 single point with band energies (40 atoms, 8 k-points, bands at 5 k-points, spin-polarised): 67 s on 32 vCPUs (AMD EPYC)."]}}